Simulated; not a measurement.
{"formula": "YPO4", "space_group": "I4_1/amd", "property": "the optical frequencies, with the atoms that move in each", "method": {"name": "lattice dynamics at Γ, starting from the crystal as relaxed in r²SCAN+rVV10", "program": "our DFT code", "run_in": "r²SCAN+rVV10", "as_run": ["Our DFT code calculated the vibrations at Γ from displacements in r²SCAN+rVV10, for the relaxed crystal."], "in_general": "The harmonic frequencies at the zone centre of the primitive cell are calculated in the ground state's own method and magnetic order, for a metal or an insulator. They leave out the longitudinal shift, anharmonicity and the rest of the zone, so they can't show that a crystal is stable. Against 15 or more crystals' measurements, r²SCAN's and HSE06's highest frequency was typically 2 or 3% off, more if soft. Our DFT code gives the force constants, or VASP the forces on displaced atoms, from which our own scripts take them. The scripts impose the crystal's symmetry and the acoustic sum rule, and find the modes."}, "notes": ["Our DFT code calculated the vibrations at Γ from displacements in r²SCAN+rVV10, for the relaxed crystal."], "values": {"lowest_optical_vibration_at_Γ_in_cm⁻¹": 108, "highest_vibration_at_Γ_without_the_longitudinal_shift_in_cm⁻¹": 1062}, "structure": {"origin_choice": 2, "cell": {"a": 6.876, "c": 6.02}, "sites": [["Y", "4a", 0, 0.75, 0.125], ["P", "4b", 0, 0.25, 0.375], ["O", "16h", 0, 0.0747, 0.2157]], "relaxed_in": "r²SCAN+rVV10", "starting_structure": "a measured one from the Crystallography Open Database"}, "notes_on_the_results": {"notes": ["Optical vibrations at Γ in cm⁻¹, each with the element that has the largest share of its kinetic energy: 108 (100% O), 152 (×2, 55% O), 185 (83% Y), 207 (×2, 58% Y), 226 (×2, 46% Y), 229 (100% O), 303 (×2, 68% O), 303 (49% Y), 313 (60% O), 325 (100% O), 339 (×2, 92% O), 411 (100% O), 481 (100% O), 512 (×2, 71% O), 552 (100% O), 572 (×2, 77% O), 631 (65% O), 652 (70% O), 986 (100% O), 993 (×2, 59% O), 999 (100% O), 1023 (×2, 59% O), 1061 (60% O), 1062 (55% O). In a polar crystal these are the transverse frequencies.", "Each element's frequency in cm⁻¹, if one of its atoms moved in every primitive cell, all in step, with the other atoms held, as a root mean square over sites and directions: Y 211, P 735 and O 596. The root mean square of all the frequencies at Γ, with the three acoustic ones as zero, is 578 cm⁻¹."]}, "run_times": {"this_calculation": ["Our DFT code, r²SCAN+rVV10 finite-difference Γ-point phonons with their ground state (12 atoms, 4×4×4 k-mesh): 41 s on 16 vCPUs (Intel Xeon)."]}}